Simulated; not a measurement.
{"formula": "Ca2Mg3Ir", "space_group": "P6_3/mmc", "property": "electric field gradients and quadrupole couplings", "method": {"name": "r²SCAN", "program": "dft", "known_error": "In our tests on 74 crystals, 83 quadrupole couplings of various elements lay typically 10% from the measured ones, and within 25% four times in five, though small ones can be far off."}, "notes": ["Spin–orbit coupling is left out, which can move the gradients at and beside Ir. In our tests it moved some heavy elements' by next to nothing, and Bi's in Bi₂Se₃ by over half."], "caution": "Some of these results are doubtful; see the notes after them.", "values": {"sites": null}, "structure": {"cell": {"a": 5.927, "c": 9.17}, "sites": [["Ca", "4f", "1/3", "2/3", 0.0508], ["Mg", "6h", 0.8426, 0.6852, 0.25], ["Ir", "2a", 0, 0, 0]], "relaxed_in": "r²SCAN", "starting_structure": "a calculated one from the Open Quantum Materials Database"}, "ground_state": {"method": "r²SCAN", "program": "dft", "energy_above_hull_meV_per_atom": 70, "magnetic_order": "none"}, "notes_on_the_results": {"notes": ["The gradients are for atoms at rest. Vzz is the tensor's principal value of largest size, in 10²¹ V/m², and η its asymmetry. C_Q is the size of eQVzz/h, for ¹⁹¹Ir, which has spin 3/2 and Q = +816 mb (Stone, IAEA, INDC(NDS)-0833, 2021). None is given as a value, since a gradient at Ir didn't settle.", "The gradient at Ir didn't settle, since its Vzz of about −0.16 changes by 0.57 on a coarser mesh of k-points.", "Vzz at other sites: Ca +1.54, Mg +1.14.", "At another element's site that isn't called unsure, a coarser mesh of k-points may change the gradient by up to a quarter, or by 0.04 × 10²¹ V/m² where it is small."]}, "run_times": {"this_property": ["r²SCAN single point with electric field gradients (12 atoms, 847 k-points, 800 eV cutoff): 24 s on 16 vCPUs (AMD EPYC).", "r²SCAN single point with electric field gradients (12 atoms, 486 k-points, 800 eV cutoff): 82 s on 4 vCPUs (Intel Xeon).", "Together these used 12 vCPU-minutes."]}}